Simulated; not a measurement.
{"material": "amorphous C₅₆Si₂₀H₁₄N₁₀ at 1.980 g/cm³", "family": "covalent amorphous films", "design": {"base": "C", "second": "N", "second_percent": 10, "third": "H", "third_percent": 14, "fourth": "Si", "fourth_percent": 20, "packing": 70}, "nominal_atomic_percent": {"C": 56.0, "H": 14.0, "N": 10.0, "Si": 20.0}, "method": "One cell of this glass, which learned potentials quenched from the melt and DFT then relaxed. One cell's values scatter about the glass's. Springs hindered gas molecules from forming while it was hot, and where there is Si they also hinder any O from bonding to C or H. The density is an input. So fast a quench leaves far more dangling bonds than a real film has, and the composition may really crystallise or unmix. VASP then calculated the cells in r²SCAN+rVV10 at one k-point, without spin. A cell counts as relaxed if no force is over 0.15 eV/Å. A learned potential proposes how the ions follow a strain or a field, and directions in which it slides are pinned. That can leave one cell's modulus a fifth too high. The moduli are Voigt's averages, an upper bound. Neighbours are counted within 0.4 Å of the sum of their covalent radii but not across four-membered rings, and their means are over the atoms other than hydrogen. The mean bond length averages each kind of bond's median, and leaves out bonds to hydrogen. The formation energy is from the elements' crystals and molecules, whose runs had their own cutoff and k-meshes, with no correction. The electrons' responses are plain r²SCAN's. The spectrum is of independent electrons on a finer mesh, with the empty bands raised by HSE06's shift. The index is at 633 nm, from ε∞ in a finite field, with that spectrum's dispersion. A defect's absorption can pull a cell's index below √ε∞.", "check_against_measurements": {"summary": "Against measurements on deposited films, at their measured densities, this method's mean error, and its root-mean-square error in a change, were: Young's modulus 15% high and 31% (9 cases, and 4 with no value); index 31% high and 76% (10 cases, and 7 with no value); dielectric constant κ 4% low and 23% (13 cases, and 1 with no value). Over amorphous materials of all sorts, they were 1% high and 2% for 50 bond lengths, and 1% high and 13% for 53 coordination numbers. The index did no better than predicting no change. No formation energy or thermal conductivity was compared.", "properties": {"Young's modulus": {"bar": "missed, with an error in a change of 31%, against a bar of 22% and 143% for predicting no change", "least_change_taken_as_resolved": "37%"}, "dielectric constant κ": {"bar": "missed, with an error in a change of 23%, against a bar of 15% and 40% for predicting no change", "least_change_taken_as_resolved": "27%"}, "mean bond length": {"bar": "missed, with an error in a change of 2.7% among films, against a bar of 2% and 22% for predicting no change", "least_change_taken_as_resolved": "4%"}, "mean coordination number": {"bar": "missed, with an error in a change of 13% (15% among films), against a bar of 10% and 69% for predicting no change", "least_change_taken_as_resolved": "17%"}}, "failed": {"refractive index": "an error in a change of 76%, against a bar of 3.5% and 18% for predicting no change"}}, "atoms_in_the_cell": {"C": 61, "H": 15, "N": 11, "Si": 22}, "density_g_per_cm3": 1.98, "youngs_modulus_gpa": 147.672, "mean_coordination": 3.372, "mean_bond_length_angstrom": 1.662, "formation_energy_ev_per_atom": 0.207, "pressure_gpa": -3.055, "bulk_modulus_gpa": 84.937, "shear_modulus_gpa": 61.01, "failures": [], "structure_from_the_learned_potential": {"cubic_cell_side_angstrom": 10.842, "positions_angstrom": {"C": [[0.125, 5.314, 4.194], [2.993, 0.576, 2.333], [1.478, 7.73, 0.18], [9.744, 6.594, 9.661], [6.684, 5.507, 2.46], [8.617, 5.555, 10.165], [6.429, 4.476, 3.341], [8.572, 2.426, 1.169], [2.746, 2.766, 10.693], [0.171, 10.414, 6.938], [10.467, 7.084, 2.179], [3.036, 10.693, 4.715], [1.574, 0.256, 2.305], [9.263, 8.019, 9.868], [8.163, 9.897, 6.369], [1.604, 10.787, 4.775], [9.637, 5.318, 3.803], [3.471, 7.18, 1.6], [7.47, 7.265, 1.208], [9.229, 6.403, 2.856], [8.176, 3.206, 6.672], [8.554, 5.032, 0.755], [1.114, 4.537, 10.418], [1.04, 6.587, 2.312], [10.299, 8.31, 1.567], [10.833, 3.431, 7.428], [9.113, 3.947, 5.749], [2.057, 3.552, 9.744], [9.612, 10.389, 0.587], [3.623, 9.564, 9.088], [5.596, 6.125, 1.812], [6.09, 6.974, 0.734], [0.868, 0.027, 3.522], [10.103, 9.193, 10.232], [3.695, 0.403, 3.595], [10.479, 4.063, 6.219], [8.598, 3.716, 0.971], [2.005, 4.625, 5.326], [3.534, 8.757, 7.99], [9.309, 9.463, 1.803], [4.539, 9.422, 10.183], [8.74, 4.364, 4.46], [2.054, 7.183, 1.454], [3.699, 10.162, 5.973], [5.042, 4.232, 3.715], [8.045, 6.034, 1.858], [8.311, 1.714, 6.521], [7.9, 8.115, 9.835], [3.818, 5.06, 3.209], [0.386, 8.745, 0.477], [2.479, 5.205, 4.054], [4.756, 3.105, 4.488], [3.783, 0.867, 1.126], [0.572, 4.668, 5.34], [7.576, 3.686, 3.823], [1.297, 5.759, 3.431], [3.158, 9.094, 6.63], [3.319, 1.472, 10.734], [9.08, 0.962, 9.055], [1.199, 0.143, 6.23], [4.25, 6.185, 2.263]], "H": [[2.472, 8.431, 6.104], [1.337, 4.571, 0.646], [7.41, 9.108, 6.349], [8.774, 7.186, 3.491], [7.197, 3.655, 6.82], [9.674, 6.435, 8.569], [2.258, 8.19, 10.415], [10.134, 7.952, 5.883], [3.885, 7.731, 8.123], [3.476, 4.316, 2.456], [8.692, 4.685, 9.512], [1.371, 6.572, 8.548], [5.114, 4.149, 6.955], [0.112, 4.081, 10.382], [2.737, 3.221, 0.843]], "N": [[5.883, 9.572, 1.75], [6.084, 0.616, 5.26], [5.98, 5.905, 8.7], [6.156, 0.02, 8.078], [6.22, 1.489, 2.596], [6.63, 0.774, 10.812], [4.094, 1.738, 6.89], [8.593, 0.761, 3.724], [1.082, 0.225, 9.919], [7.362, 9.304, 10.304], [2.638, 4.037, 6.403]], "Si": [[4.18, 3.266, 6.148], [2.712, 0.347, 9.354], [7.81, 2.104, 2.883], [6.974, 6.499, 9.901], [10.591, 10.597, 8.897], [6.084, 10.324, 9.735], [0.772, 6.316, 9.883], [0.669, 10.608, 0.701], [9.403, 2.416, 7.872], [4.822, 8.393, 0.795], [5.636, 0.461, 1.362], [1.723, 3.285, 7.854], [2.459, 1.203, 7.293], [7.498, 9.058, 1.269], [9.838, 9.415, 5.825], [5.118, 0.364, 6.669], [5.237, 1.415, 3.99], [7.852, 0.362, 7.697], [8.415, 0.934, 10.821], [7.807, 0.547, 5.258], [4.498, 5.379, 8.424], [9.828, 10.371, 3.541]]}}, "structure_relaxed_by_dft": {"cubic_cell_side_angstrom": 10.842, "positions_angstrom": {"C": [[0.135, 5.415, 4.204], [2.96, 0.631, 2.295], [1.516, 7.79, 0.193], [9.83, 6.543, 9.724], [6.672, 5.651, 2.616], [8.762, 5.41, 10.422], [6.44, 4.455, 3.209], [8.612, 2.391, 1.194], [2.553, 2.669, 10.698], [0.146, 10.336, 6.89], [10.463, 7.141, 2.158], [3.002, 10.692, 4.664], [1.552, 0.284, 2.252], [9.309, 7.993, 9.716], [8.143, 9.838, 6.353], [1.574, 10.767, 4.725], [9.674, 5.377, 3.747], [3.425, 7.368, 1.771], [7.389, 7.213, 1.016], [9.237, 6.51, 2.862], [8.137, 3.165, 6.495], [8.496, 5.008, 1.008], [1.113, 4.585, 10.449], [1.034, 6.668, 2.338], [10.297, 8.338, 1.495], [10.764, 3.444, 7.343], [9.064, 3.916, 5.567], [1.99, 3.549, 9.747], [9.589, 10.409, 0.513], [3.638, 9.564, 9.003], [5.571, 6.454, 2.222], [5.994, 7.26, 1.195], [0.837, 0.021, 3.467], [10.12, 9.191, 10.167], [3.647, 0.449, 3.553], [10.416, 4.117, 6.153], [8.411, 3.741, 1.611], [1.983, 4.72, 5.377], [3.622, 8.73, 7.916], [9.281, 9.44, 1.725], [4.524, 9.427, 10.134], [8.805, 4.323, 4.245], [2.044, 7.273, 1.501], [3.68, 10.151, 5.913], [5.077, 4.231, 3.712], [7.988, 6.12, 1.915], [8.265, 1.662, 6.398], [7.981, 8.119, 9.47], [3.815, 5.186, 3.311], [0.38, 8.772, 0.419], [2.477, 5.314, 4.134], [4.733, 3.12, 4.456], [3.768, 0.851, 1.066], [0.546, 4.746, 5.343], [7.804, 3.698, 3.237], [1.307, 5.872, 3.473], [3.187, 9.06, 6.563], [3.261, 1.439, 10.673], [9.069, 0.966, 8.967], [1.152, 0.106, 6.186], [4.203, 6.422, 2.53]], "H": [[2.481, 8.388, 6.064], [1.384, 4.617, 0.672], [7.407, 9.031, 6.388], [8.847, 7.272, 3.567], [7.16, 3.618, 6.664], [9.718, 6.197, 8.682], [2.316, 8.249, 10.449], [10.077, 7.857, 5.897], [4.059, 7.734, 8.058], [3.479, 4.52, 2.484], [8.847, 4.523, 9.785], [1.434, 6.615, 8.56], [5.178, 4.134, 6.899], [0.084, 4.189, 10.473], [2.445, 3.051, 0.881]], "N": [[5.954, 9.658, 1.628], [6.024, 0.584, 5.207], [5.879, 5.702, 9.563], [6.119, 0.054, 8.002], [6.168, 1.487, 2.544], [6.649, 0.771, 10.722], [4.0, 1.76, 6.812], [8.524, 0.58, 3.692], [1.068, 0.233, 9.845], [7.399, 9.275, 10.056], [2.618, 4.123, 6.449]], "Si": [[4.16, 3.333, 6.144], [2.693, 0.349, 9.259], [7.837, 1.867, 2.755], [7.272, 6.502, 10.027], [10.575, 10.575, 8.829], [6.084, 10.321, 9.641], [0.847, 6.355, 9.911], [0.647, 10.655, 0.644], [9.328, 2.377, 7.742], [4.73, 8.564, 0.858], [5.624, 0.505, 1.259], [1.674, 3.319, 7.855], [2.367, 1.223, 7.23], [7.515, 9.06, 1.015], [9.822, 9.326, 5.785], [5.057, 0.38, 6.631], [5.207, 1.42, 3.947], [7.833, 0.335, 7.642], [8.441, 1.042, 10.76], [7.736, 0.428, 5.211], [5.17, 4.28, 9.373], [9.817, 10.262, 3.492]]}}, "run_times": ["melt and quenches on learned NEPs in LAMMPS, and an anneal on PET-MAD-S 1.6, 6 runs (109 to 113 atoms): 5,075 to 5,679 s each on 4 vCPUs (AMD EPYC).", "r²SCAN+rVV10 relaxation in VASP, 5 runs (109 to 110 atoms): 399 to 2,760 s each on 16 vCPUs (AMD EPYC, Intel Xeon).", "r²SCAN response to a field in VASP, with no result, 2 runs: 77 to 293 s each on 16 vCPUs (AMD EPYC).", "r²SCAN+rVV10 elastic constants in VASP, 5 runs (109 to 110 atoms): 851 to 1,136 s each on 16 vCPUs (AMD EPYC, Intel Xeon).", "HSE06 levels in VASP, 3 runs (109 atoms): 85 to 118 s each on 16 vCPUs (AMD EPYC).", "r²SCAN optical spectrum in VASP, 3 runs (109 atoms): 399 to 747 s each on 16 vCPUs (AMD EPYC, Intel Xeon).", "r²SCAN response to a field in VASP (109 atoms): 2,422 s on 16 vCPUs (AMD EPYC).", "a step, with no result: 10,999 s on 16 vCPUs (AMD EPYC).", "r²SCAN+rVV10 force constants in VASP (109 atoms): 536 s on 16 vCPUs (Intel Xeon)."]}